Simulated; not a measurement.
{"formula": "SrThP2S8", "space_group": "P4_2/mbc", "property": "relaxed structure and formation energy", "method": {"name": "r²SCAN+rVV10", "program": "our DFT code"}, "notes": ["A learned potential took the relaxation's first steps, and DFT finished it. No distortion of lower symmetry was looked for, except any that an order of spins or orbitals brings, so the crystal may be unstable against one.", "The values with spin–orbit coupling rest on a further run, with no atom moved. All the others leave it out. In our tests on ThN and ThTe, the coupling raised the formation energy by 0.01 eV per atom in our DFT code, but by 0.06 and 0.03 in VASP.", "The hull is built from a list of measured and predicted phases of these elements, in the same method. Most of those were relaxed by a learned potential and then loosely by DFT, which in a few left the potential's cell as it was.", "In our tests the cohesive energies of Th to Cm missed by up to 1 eV per atom.", "A label such as S1 counts that element's sites, in the structure's order.", "Our list of phases has no other structure of this formula, so none was compared.", "Thorium has no stable isotope, so this crystal is radioactive.", "The gap in r²SCAN+rVV10 is typically 20 to 30% too narrow, by our tests."], "values": {"formation_energy_eV_per_atom": -1.245, "energy_above_hull_meV_per_atom": 0, "cohesive_energy_eV_per_atom": 4.58, "band_gap_eV": 2.66, "gap_is_direct": true, "least_direct_gap_eV": 2.66, "density_g_per_cm3": 3.57, "volume_Å3_per_atom": 24.74, "magnetic_order": "none", "formation_energy_with_spin_orbit_eV_per_atom": -1.244, "band_gap_with_spin_orbit_eV": 2.65, "least_direct_gap_with_spin_orbit_eV": 2.65, "dimensions_of_bonding": 3, "is_polar": false, "nearest_neighbours_Å": {"P–S": 2.0, "Th–S": 2.83, "Sr–S": 3.1}, "neighbours": {"Sr": "8 S (4 at 3.10 and 4 at 3.12 Å)", "Th": "8 S (4 at 2.83 and 4 at 3.00 Å) [distorted ThS₈ triangular dodecahedron]", "P": "4 S (1 at 2.00, 2 at 2.05 and 1 at 2.07 Å)", "S1": "1 P at 2.07 Å and 2 Th at 3.00 Å", "S2": "1 P at 2.00 Å and 2 Sr at 3.10 Å", "S3": "1 P at 2.05 Å, 1 Th at 2.83 Å and 1 Sr at 3.12 Å"}, "lowest_mixture_of_other_formulas": [{"formula": "Sr2P2S6", "space_group": "P2_1/c", "share_of_atoms": 0.417, "formation_energy_eV_per_atom": -1.341, "structure_is_from": "the Materials Project"}, {"formula": "ThP2S7", "space_group": "Fddd", "share_of_atoms": 0.417, "formation_energy_eV_per_atom": -0.905, "structure_is_by_analogy": true}, {"formula": "Th2S5", "space_group": "Pbcn", "share_of_atoms": 0.146, "formation_energy_eV_per_atom": -2.041, "structure_is_from": "the Materials Project"}, {"formula": "S", "share_of_atoms": 0.021}], "energy_above_that_mixture_meV_per_atom": -11}, "structure": {"cell": {"a": 11.064, "c": 9.702}, "sites": [["Sr", "4d", 0, 0.5, 0.25], ["Th", "4b", 0, 0, 0.25], ["P", "8h", 0.0353, 0.2414, 0], ["S", "8h", 0.136, 0.0833, 0], ["S", "8h", 0.1369, 0.3911, 0], ["S", "16i", 0.0712, 0.7638, 0.1725]], "relaxed_in": "r²SCAN+rVV10", "before_relaxation": {"source": "a calculated one from the Materials Project", "space_group": "P4_2/mbc", "cell": {"a": 11.242, "c": 9.764}, "sites": [["Sr", "4d", 0, 0.5, 0.25], ["Th", "4b", 0, 0, 0.25], ["P", "8h", 0.0353, 0.2408, 0], ["S", "8h", 0.1333, 0.0833, 0], ["S", "8h", 0.1342, 0.3898, 0], ["S", "16i", 0.0693, 0.7659, 0.1729]]}}, "notes_on_the_results": {"notes": ["Through its 8 S, Sr shares edges with 2 Sr and 4 P, and corners with 4 Th. Through its 8 S, Th shares edges with 2 Th and 4 P, and corners with 4 Sr. Through its 4 S, P shares edges with 2 Sr and 2 Th.", "The formation energy is relative to fcc Sr (ferromagnetic in r²SCAN+rVV10, unlike the real metal; the moments lower that metal by about 8 meV per Sr atom), fcc Th, black P (measured enthalpies usually start from red P or else from white P, which lies higher) and orthorhombic S₈.", "The relaxed crystal is itself among the listed phases, one from the Materials Project, and the Materials Project or the COD lists a sample in its space group.", "No moments survive from a start with parallel spins.", "The band gap is direct, at Γ."], "on_the_method": {"known_error": "On compounds with a large volume per atom in our tests, it missed measured formation enthalpies by 0.06 eV per atom and volumes by 1.7% on average. Its competing phases and elements may have used any of our builds. Put on one zero, their energies agreed within 0.13 meV per atom in nine of ten, but about one magnetic run in fifty ended in another state."}}, "run_times": {"relaxation_and_ground_state": ["The learned potential PET-MAD, first guess at the structure, which DFT may not use (48 atoms): 13 s on 4 vCPUs (Intel Xeon).", "Our DFT code, r²SCAN+rVV10 single point, 2 runs (48 atoms): 15 s (36 k-points) and 16 s (8 k-points, spin-polarised) on 16 vCPUs (AMD EPYC).", "Our DFT code, r²SCAN+rVV10 single point (48 atoms, 8 k-points): 21 s on 4 vCPUs (AMD EPYC).", "Our DFT code, r²SCAN+rVV10 relaxation (48 atoms, 8 k-points, 7 steps): 26 s on 16 vCPUs (AMD EPYC).", "Our DFT code, r²SCAN+rVV10 single point with band energies, 2 runs (48 atoms, 8 k-points): 17 s (bands at 6 k-points) and 41 s (bands at 30 k-points) on 16 vCPUs (AMD EPYC).", "Our DFT code, r²SCAN+rVV10+SOC single point with band energies, 2 runs (48 atoms, 8 k-points, bands at 8 k-points): 27 to 42 s each on 16 vCPUs (AMD EPYC).", "Together these used 51 vCPU-minutes."]}}